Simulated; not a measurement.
{"formula": "CdGa4As4Se", "space_group": "R3m", "property": "piezoelectric response", "method": {"name": "r²SCAN, from the Berry phases and stresses of strained cells, the Born charges and the vibrations at Γ, at 0 K", "program": "dft", "known_error": "In our tests of r²SCAN on three crystals like wurtzite, d₃₃ was 2 to 20% from the measured one, and a soft crystal's coefficients, or those whose electrons' and atoms' parts largely cancel, can be much further off."}, "notes": ["The coefficients are the independent ones of one domain, in Voigt's notation, with x along a and y in the plane of a and b. e is for a held strain, and d for a free crystal."], "caution": "Some of these results are doubtful; see the notes after them.", "structure": {"cell": {"a": 4.042, "c": 50.452}, "sites": [["Cd", "3a", 0, 0, 0], ["Ga", "3a", 0, 0, 0.1964], ["Ga", "3a", 0, 0, 0.4004], ["Ga", "3a", 0, 0, 0.5941], ["Ga", "3a", 0, 0, 0.7984], ["As", "3a", 0, 0, 0.0513], ["As", "3a", 0, 0, 0.2453], ["As", "3a", 0, 0, 0.4493], ["As", "3a", 0, 0, 0.8473], ["Se", "3a", 0, 0, 0.6422]], "relaxed_in": "r²SCAN", "starting_structure": "a calculated one from the Materials Project"}, "values": {"largest_longitudinal_e_C_per_m2": 0.16, "largest_longitudinal_d_pC_per_N": 1.5, "largest_shear_d_pC_per_N": 2.8, "size_of_hydrostatic_d_pC_per_N": 0.3, "largest_longitudinal_g_mV_m_per_N": 13.0, "largest_thickness_coupling_k2_percent": 0.1, "largest_shear_thickness_coupling_k2_percent": 0.3, "largest_clamped_film_e31f_C_per_m2": 0.15, "largest_harvesting_figure_GPa": 0.2, "e_C_per_m2": {"e15": 0.06, "e22": 0.12, "e31": 0.03, "e33": -0.16}, "d_pC_per_N": {"d15": 1.1, "d22": 1.3, "d31": 0.5, "d33": -1.3}, "elastic_constants_GPa": {"C11": 125, "C12": 39.0, "C13": 34.1, "C33": 143, "C44": 31.8, "C14": -10.2}}, "ground_state": {"method": "r²SCAN", "program": "dft", "energy_above_hull_meV_per_atom": 24, "magnetic_order": "none"}, "notes_on_the_results": {"notes": ["The longitudinal e is largest in size along c, at −0.16 C/m². Of that, −0.89 comes from the electrons with the atoms held, and +0.73 from the atoms' shifts, to which the vibration at 251 cm⁻¹ (54% Ga, 34% As and 12% Se, by kinetic energy) gives +0.49.", "A plate's most nearly longitudinal thickness vibration has a coupling k² of up to 0.1%, with the plate's normal along c. Along it, the static permittivity with the cell held is 13.4, and the stiffness against stretching is 143 GPa. A shear thickness vibration's k² is up to 0.3%, with the normal along a. Its motion is along (x, y, z) = (0.00, 0.86, −0.51), with an e of 0.14 C/m² in size and a stiffness at zero field of 48.9 GPa. The static permittivity along that normal is 13.3.", "In a film that its substrate holds in the plane, the transverse coefficient e₃₁,f, which is the charge on its faces for a stretch in the plane, is up to 0.15 C/m² in size, with the film's normal along (x, y, z) = (0.00, 0.97, 0.23). With that normal, e₃₁,f is −0.15 C/m² for a stretch along (x, y, z) = (1.00, 0.00, 0.00), against −0.10 for one across that. Of the −0.15, −0.67 comes from the electrons with the atoms held, and +0.52 from the atoms' shifts, to which the vibration at 261 cm⁻¹ (51% Ga and 49% As, by kinetic energy) gives +0.33. The harvesting figure e₃₁,f²/ε is up to 0.2 GPa, with the normal along (x, y, z) = (0.00, 0.97, 0.23), where the film's relative permittivity is 13.4.", "In size, the largest longitudinal d is 1.5 pC/N, along (x, y, z) = (0.00, 0.96, 0.26). The largest voltage coefficient g of a plate with electrodes on its faces, which is d over the free crystal's permittivity, both along its normal, is 13.0 mV m/N, along (x, y, z) = (0.00, 0.96, 0.26). The largest shear coefficient of any cut is 2.8 pC/N in size, with the field along a, and the shear in a plane that contains the field. The hydrostatic coefficient, which is the polarisation that an equal pressure on all sides gives, is 0.3 pC/N in size. For a field along the polar axis, in whichever sense gives the larger result, the least of the three principal strain coefficients is −0.5 pC/N. That is no further from zero than its error of 0.8 pC/N, so its sign isn't settled.", "The electrons' and the atoms' parts largely cancel, so e and the figures that follow from it are rough.", "The remaining notes are on the crystal's structure and ground state.", "At its size, the gap in r²SCAN is typically 20 to 40% too narrow, by our tests, and can be under half the real one."]}, "run_times": {"this_property": ["r²SCAN DFPT Γ-point phonons, permittivity and Born charges with their ground state (10 atoms, 196 k-points, further k-points of its own for the field's response): 2.5 min on 16 vCPUs (AMD EPYC).", "r²SCAN single point with Berry-phase polarisation, 5 runs (10 atoms, 11×11×11 k-mesh): 1.8 to 6.0 min each on 16 vCPUs, summing to 18 min.", "Together these used 5.4 vCPU-hours."]}}